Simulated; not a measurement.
{"film": "amorphous InGaZnO₄ of low density (4.75 g/cm³)", "defect": "two added H, from a split H₂", "method": "Plane-wave PAW DFT in VASP 6.6.1, with the potentials In_d, Ga_d_GW, Zn, O and H, at 450 eV, in a periodic amorphous cell of about 72 metal atoms, made self-consistent at the one k-point (¼, ¼, ¼). Each run begins with a rough one in PBEsol, which in a charged cell gives a BRMIX warning, as it starts from neutral atoms. Every run is a single point at a structure that r²SCAN relaxed in our DFT code, in a cell that a learned potential had quenched. A defect's structure is a minimum from a search about one site. It needn't be the lowest there, nor its charge the stable one. The cell has one defect for about 100 O, and a uniform background cancels any charge. Its O are matched to the perfect film's by the least movement, which also names any vacant site, and a distance from the defect is from the nearest of that site and its H. r²SCAN and LAK are meta-GGAs, and HSE06 is a screened hybrid. A shift is a core electron's binding energy, as XPS sees it, less its element's mean in the perfect cell. An initial-state shift has no hole, and is that of the depth of r²SCAN's 1s level, for the metals too. A shift with the hole comes from the cost in total energy of taking an electron from one atom's O 1s, In 3d, Ga 2p or Zn 2p shell and out of the cell, while the valence electrons relax, without spin, and the atoms and the other core electrons are held. That cost less the 1s level's depth is set against its mean over eight O, or two atoms of that metal, drawn at random from the perfect cell, and the difference is added to the initial-state shift. A defect's cell is aligned with the perfect one on the levels of the half of the atoms that lie furthest from the defect. The atoms described are any hydroxyl's O, the nearest metal to any H on metal and, where electrons are trapped, the nearby metal or pair of metals whose spheres gain most s electrons in r²SCAN. Beside an H, those must also match the metals that hold the electrons in our DFT code. If that leaves no O or no metal, the most changed one is added, which is that within 4 Å whose 1s level the defect moves most, up or down. In, Ga and Zn count as bonded to O within 2.65, 2.35 and 2.5 Å, and to H within 2.45, 2.2 and 2.25, and H to O within 1.3.", "film's_making": "The film is modelled by 8 cubic, periodic and stoichiometric cells of 168 atoms, with no surface and no hydrogen of their own. A learned potential cooled each from a melt, at 10 K/ps from 1,900 to 700 K, in a swollen box that it then released, which left it less dense, with wider voids. r²SCAN relaxed the cells to zero pressure, though a cube keeps a shear stress of about 1 GPa, and aged them: it put a vacancy (neutral, and +2) or a proton at each O, or a hydride beside each metal atom, relaxed, undid that and relaxed again, and kept any form that was over 0.04 eV lower with no O–O or metal–metal bond. A wider search can still find lower ones. A sputtered or ALD film isn't made so, and its structure may differ.", "known_errors": "An initial-state shift can have the wrong sign beside a defect: in our first 450 or so defects, r²SCAN's hole added 0.4 to 1.0 eV at a hydroxyl, and took 0.3 to 1.0 eV from a metal with trapped electrons, 0.2 ± 0.1 from a hydride's metal and 0.1 ± 0.2 from an O beside a vacancy. Beside a charged defect that was alone, with no free carriers, the shifts would be roughly 0.2 eV higher for each positive charge and lower for each negative one, which can be 100% of them, and that isn't added. The few drawn atoms leave the zero of the shifts with a hole unsure by about 0.04 eV, or 8% of a shift of 0.5 eV. In five defects' cells, a cutoff of 600 eV or four k-points moved r²SCAN's shifts by at most 0.01 eV, or 2% of their mean size. Between gases, such shifts were within about 5% of those of PySCF with all electrons, though each metal had only two or three gases. No larger cell was tried, and no second code has repeated a film.", "lab_check": "Against hydroxyls' measured O 1s shifts in eight crystalline hydroxides and oxyhydroxides, r²SCAN's were 14% (0.16 eV) off on average, mostly too small, which passes our bar of 25%. LAK's and HSE06's were 12% off. In amorphous InGaZnO₄, ZnGa₂O₄ and ZnAl₂O₄, seven separations of O 1s from a metal's line, less the same in that metal's own oxide, were 92% (0.23 eV) off in r²SCAN, which misses that bar, though the sources themselves scatter by 0.1 to 0.3 eV. The shifts of metal–metal bonds in GaSe and InSe had the right sign and were 33% too small, but are too few for a test. No shift at a vacancy or a hydride was checked.", "series": "XPS shifts: split H₂ molecules in amorphous InGaZnO₄ of low density (4.75 g/cm³)", "cell": {"name": "cell 4, site 77", "atoms_with_no_defect": "In24 Ga24 Zn24 O96", "side_Å": 13.71, "film's_density_g/cm³": 4.75}, "charge": "0", "hydrogen_is": "one H on metal and a hydroxyl", "atoms_within_4_Å_of_the_defect_or_described_below,_by_their_numbers_in_this_cell,_xyz_in_Å": "H 168: 0.00 0.00 0.00; H 169: 0.32 3.72 2.73; O 134: 0.71 0.60 0.26; Zn 48: -0.13 4.53 1.09; In 22: 0.36 4.28 4.54; Ga 37: 1.06 1.71 -1.22; O 116: 0.86 -2.17 0.65; In 15: 1.85 -0.61 1.60; O 148: -1.20 5.89 2.08; O 87: -0.48 1.61 -2.24; O 101: 0.76 6.36 4.38; Zn 64: -2.32 5.33 3.55; O 79: 1.16 5.89 0.40; O 150: 0.67 3.41 -0.61; O 121: -1.54 4.94 5.26; O 110: 2.41 4.41 5.33; O 102: 0.44 2.68 5.99; O 112: -1.83 4.34 -0.01; Zn 50: -0.02 -6.41 2.87; O 98: 0.71 -0.71 -3.52; O 162: 2.52 1.59 -2.23; In 18: -0.58 -3.35 1.56; In 10: 2.15 -2.97 -0.83; Ga 39: -0.69 0.51 -3.66; O 151: -1.89 -0.85 -3.23; O 125: 3.19 -1.38 -1.65", "atoms": [{"line": "O 1s of atom 134", "is": "a hydroxyl's O", "neighbours_(and_how_many_O_each_metal_has)": "Ga at 1.88 Å (4 O), In at 2.14 Å (4 O); H at 0.967 Å", "from_the_defect_Å": 0.97, "in_the_perfect_film": "Ga at 1.77 Å (4 O), In at 1.98 Å (4 O)", "moved_from_there_Å": 0.51, "initial-state_shift_in_r²SCAN_eV": 1.83, "of_which_the_change_from_the_perfect_film_eV": 2.61, "shift_with_the_hole_eV": {"r²SCAN": 2.79, "LAK": 2.9, "HSE06": 2.87}}, {"line": "Zn 2p of atom 48", "is": "the nearest metal to an H on metal", "neighbours": "O at 2.00, 2.00, 2.04 and 2.18 Å; H at 1.88 Å; nearest metal In at 3.14 Å", "from_the_defect_Å": 1.88, "in_the_perfect_film": "O at 1.94, 1.95, 1.97 and 2.03 Å; nearest metal In at 3.01 Å", "moved_from_there_Å": 0.54, "initial-state_shift_in_r²SCAN_eV": 0.57, "of_which_the_change_from_the_perfect_film_eV": 0.2, "shift_with_the_hole_eV": {"r²SCAN": 0.5, "LAK": 0.55, "HSE06": 0.53}}], "other_atoms_within_4_Å": {"columns": "the atom (and its neighbours), its distance from the defect in Å, its initial-state shift in r²SCAN, and the change in that from the perfect film, in eV", "rows": ["In 22 (4 O and 1 H, was 5 O) 1.89 0.37 0.03", "Ga 37 (4 O) 2.35 0.66 0.84", "O 116 (In3) 2.42 0.82 0.59", "In 15 (4 O) 2.52 0.77 1.08", "O 148 (InZn3) 2.73 0.20 -0.27", "O 87 (InGa2) 2.80 0.59 0.42", "O 101 (InZn3) 3.15 -0.18 -0.36", "Zn 64 (4 O) 3.20 0.20 0.01", "O 79 (InGaZn) 3.30 0.18 0.07", "O 150 (In2GaZn) 3.37 0.67 0.26", "O 121 (InZn3, was InZn2) 3.37 -0.01 0.07", "O 110 (In2GaZn) 3.41 0.16 -0.01", "O 102 (InGa2) 3.43 0.28 -0.07", "O 112 (In2GaZn) 3.53 0.46 0.14", "Zn 50 (4 O) 3.59 -0.09 -0.17", "O 98 (In3Ga) 3.66 -0.17 0.17", "O 162 (InGaZn) 3.73 0.27 0.42", "In 18 (4 O) 3.74 0.78 0.46", "In 10 (5 O) 3.76 0.09 0.36", "Ga 39 (4 O) 3.76 0.36 0.30", "O 151 (InGa2) 3.84 0.51 0.18", "O 125 (In2Ga) 3.85 0.14 0.28"]}, "initial-state_shifts_in_r²SCAN_of_the_cell's_95_O_other_than_a_hydroxyl's": {"mean_change_from_the_perfect_film_of_the_14_within_4_Å_eV": 0.13, "greatest_eV": {"here": 0.88, "at_the_same_sites_in_the_perfect_film": 0.94}, "number_over_+0.8_eV": {"here": 2, "at_the_same_sites_in_the_perfect_film": 2}}, "mean_seconds_for_one_hole_on_16_vCPUs,_with_the_last_two_starting_from_r²SCAN's_orbitals": {"the start in PBEsol": 274, "r²SCAN": 586, "LAK": 612, "HSE06": 2473}, "run_times": ["r²SCAN ground state, with core levels and field gradients, in VASP, 2 runs (168 to 170 atoms): 482 to 566 s each on 16 vCPUs (Intel Xeon).", "single points with a core hole in r²SCAN, then LAK, then HSE06, in VASP, 2 runs (170 atoms): 3,098 to 4,798 s each on 16 vCPUs (AMD EPYC, Intel Xeon).", "LAK ground state, with core levels and field gradients, in VASP (170 atoms): 906 s on 16 vCPUs (AMD EPYC).", "HSE06 ground state, with core levels and field gradients, in VASP (170 atoms): 3,180 s on 16 vCPUs (Intel Xeon)."]}